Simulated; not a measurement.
{"formula": "Y6SnP2Te3", "space_group": "C2/m", "property": "Mössbauer parameters", "of": {"nucleus": "119Sn"}, "method": {"name": "r²SCAN+rVV10", "program": "dft", "known_error": "In our tests its isomer shifts missed 27 measured ones by 0.12 mm/s on average, and its splittings were typically a quarter off, and too large for tin(II)."}, "notes": ["The parameters are for atoms at rest. Velocities are for the γ ray of 23.87 keV. The splitting has the sign of eQVzz, for the excited level's tabulated quadrupole moment Q of −132 mb (Stone, IAEA, INDC(NDS)-0833, 2021).", "The isomer shift is against CaSnO₃ or SnO₂, from the density at the nucleus by a straight line that is fitted to the measured shifts of 27 sites. How well it ranks similar crystals hasn't been tested.", "Spin–orbit coupling is left out, which can move the gradients at and beside Sn and Te. In our tests it moved some heavy elements' by next to nothing, and Bi's in Bi₂Se₃ by over half.", "Where the asymmetry is near 1, the signs and Vzz's axis say little."], "structure": {"cell": {"a": 18.597, "b": 4.196, "c": 8.589, "beta": 104.53}, "sites": [["Y", "4i", 0.1663, 0, 0.1127], ["Y", "4i", 0.1761, 0, 0.5645], ["Y", "4i", 0.4889, 0, 0.7509], ["Sn", "2a", 0, 0, 0], ["P", "4i", 0.3311, 0, 0.6619], ["Te", "2c", 0, 0, 0.5], ["Te", "4i", 0.3355, 0, 0.1675]], "relaxed_in": "r²SCAN+rVV10", "starting_structure": "a calculated one from the Alexandria database"}, "values": {"sites": {"Sn": {"isomer_shift_mm_per_s": 1.9, "quadrupole_splitting_mm_per_s": -0.12, "Vzz_1e21_V_per_m2": 1.27, "asymmetry": 0.86, "Vzz_axis": "at 68° to its shortest bond (to Y)"}}}, "ground_state": {"method": "r²SCAN+rVV10", "program": "dft", "energy_above_hull_meV_per_atom": 31, "magnetic_order": "none"}, "notes_on_the_results": {"notes": ["At Sn, a coarser mesh of k-points changes the quadrupole splitting by 0.02 mm/s.", "By Löwdin's projections, Sn's valence shell holds 1.35 s and 3.39 p electrons, of which the p orbital along the axis of Vzz holds 1.15 electrons, and the two across it 1.12 each on average. These counts move charge from anions to cations, so they compare only between sites with like neighbours, and to about 0.03 electron. In our tests an imbalance of under 0.2 electron followed the gradient poorly. In a few test crystals an s electron was worth about +3.6 mm/s of shift, and a p electron −0.4."]}, "run_times": {"this_property": ["r²SCAN+rVV10 single point with electric field gradients, 2 runs (12 atoms): 18 s (288 k-points) and 25 s (600 k-points) on 16 vCPUs (AMD EPYC).", "r²SCAN+rVV10 single point (12 atoms, 288 k-points): 26 s on 16 vCPUs (AMD EPYC).", "Together these used 18 vCPU-minutes."]}}